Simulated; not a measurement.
{"formula": "SrAuScTe3", "space_group": "Pnma", "property": "refractive index and optical absorption", "method": {"name": "r²SCAN+rVV10 by independent particles, moved to HSE06's gap, without excitons, local fields, phonons or spin–orbit coupling", "program": "dft", "known_error": "In our tests on 54 crystals with direct gaps over 1.2 eV, it missed the refractive index measured below the gap by 3% on average, while Abbe numbers were about a quarter too high, and absorption near the edge was often only half the measured."}, "notes": ["If p, d or f levels of Au and Te form a band edge, spin–orbit coupling mixes them, which can brighten a weak or forbidden transition, though not one that parity forbids, and can shrink the spread between polarisations.", "The onsets share the error of HSE06's gap. In our tests on 150 semiconductors to which it gave 1 to 4 eV, HSE06 missed the measured gap by 0.3 eV on average, and was up to about 1 eV too narrow in ionic ones.", "The remaining notes are on the crystal's structure and ground state.", "Without spin–orbit coupling, a narrow gap in r²SCAN+rVV10 of a compound of Sb, Te, Hg or Tl can be too wide as well as too narrow.", "With spin–orbit coupling a gap in r²SCAN+rVV10 is usually too narrow, so it needn't be nearer the real one than the gap without."], "caution": "Some of these results are doubtful; see the notes after them.", "values": {"refractive_index_at_long_wavelengths": 3.18, "electronic_permittivity": 10.1, "refractive_index_at_589_nm": 4.01, "refractive_index_at_589_nm_by_polarisation": {"along a": 3.91, "along b": 3.82, "along c": 4.29}, "birefringence_at_long_wavelengths": 0.104, "birefringence_at_589_nm": 0.473, "abbe_number": null, "onset_of_direct_absorption_at_1_per_μm_eV": 1.17, "onset_above_band_gap_eV": 0.17, "onset_of_direct_absorption_at_10_per_μm_eV": 2.1, "direct_absorption_at_589_nm_per_μm": 10, "efficiency_of_an_ideal_solar_cell_0.5_μm_thick_by_direct_absorption_percent": 24.0}, "structure": {"cell": {"a": 14.193, "b": 4.269, "c": 11.351}, "sites": [["Sr", "4c", 0.2176, 0.25, 0.0547], ["Au", "4c", 0.4925, 0.25, 0.5879], ["Sc", "4c", 0.0105, 0.25, 0.3293], ["Te", "4c", 0.1039, 0.25, 0.5621], ["Te", "4c", 0.3556, 0.25, 0.762], ["Te", "4c", 0.3805, 0.25, 0.3663]], "relaxed_in": "r²SCAN+rVV10", "starting_structure": "a calculated one from the Open Quantum Materials Database"}, "ground_state": {"method": "r²SCAN+rVV10", "program": "dft", "energy_above_hull_meV_per_atom": 21, "magnetic_order": "none"}, "notes_on_the_results": {"notes": ["Every transition is moved up by 0.40 eV, which makes the least direct gap 1.00 eV, as in HSE06. That is also its band gap.", "The transition across r²SCAN+rVV10's least direct gap, at Γ, is forbidden or nearly so: its Kane energy 2|p|²/m is under 0.01 eV. The first transition at that point whose mean Kane energy is 1 eV or more lies 1.18 eV higher.", "Some polarisation reaches 1 per μm at 1.14 eV, and at 1.65 eV all of them do, a spread of 0.50 eV. By axis, it is first reached at 1.65 eV along a, 1.14 eV along b and 1.57 eV along c.", "Up to 8 eV, the mean ε₂, smoothed by 0.1 eV, has a peak of 12 at 3.5 eV.", "Light of 589 nm lies above the direct gap, so the index there is the real part of a complex one, which we haven't tested and which can change fast with the wavelength. The mean index rises by 0.0564 from 656 to 486 nm, for an Abbe number of 53.5, which doesn't count, since the crystal absorbs at or near those wavelengths.", "Sunlight (AM1.5G) offers 48.4 mA/cm² above the band gap of 1.00 eV, of which a film 500 nm thick on a mirror, with no reflection at its front, absorbs 37.2. With only the radiative loss of a perfect absorber with that gap, a film's efficiency would be 24.0%.", "Spin–orbit coupling, which is left out, narrows the least direct gap by 0.15 eV, and may move the onsets by as much.", "The remaining notes are on the crystal's structure and ground state.", "The ground state's band edges weren't searched for again with spin–orbit coupling, so its gap with that may be too wide."]}, "run_times": {"this_property": ["HSE06 single point with band energies (24 atoms, 12 k-points, bands at 4 k-points): 28 s on 32 vCPUs (AMD EPYC).", "r²SCAN+rVV10 single point with independent-particle optics (24 atoms, 60 k-points, 30-point k-mesh for the optics, 338 bands, k·p interpolation between the k-points): 76 s on 16 vCPUs (AMD EPYC).", "r²SCAN+rVV10 single point with independent-particle optics (24 atoms, 60 k-points, 1 k-point for the optics, 78 empty bands): 28 s on 16 vCPUs (AMD EPYC).", "Together these used 43 vCPU-minutes."]}}